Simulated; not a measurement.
{"formula": "GaAl2(PO4)3", "space_group": "C2", "property": "second-order optical susceptibility", "method": {"name": "r²SCAN perturbation theory to third order, for the electrons at low frequency with the ions held", "program": "The DFT code, with our own scripts for the figures over directions", "known_error": "In our tests on 17 crystals with gaps over 1.5 eV in r²SCAN, a main entry was typically 15% from the one measured with infrared light and at worst 3 times it, in NaNO₂, and small entries were far rougher."}, "notes": ["The response has local fields but no excitons, and keeps r²SCAN's own gap, which is about 6.0 eV on its k-mesh, though a mesh can miss the band edges.", "d is half of χ⁽²⁾, in Voigt's notation with x, y and z along a, b and c. Symmetry, and Kleinman's at low frequency, gives the entries that aren't listed, and all change sign in the inverted crystal.", "A powder's d is Kurtz and Perry's root mean square over orientations, which ignores phase matching. The largest d is a size, without its sign.", "Miller's ratio is the powder's d over the cube of the mean linear susceptibility.", "The remaining notes are on the crystal's structure and ground state.", "The gap in r²SCAN is typically 20 to 30% too narrow, by our tests."], "values": {"powder_d_pm_per_V": 0.41, "largest_d_with_pump_and_harmonic_polarised_alike_pm_per_V": 0.64, "light_polarised_for_that_d": "at θ = 74° from z and φ = 32° from x", "d_pm_per_V": {"d16": 0.54, "d22": -0.47, "d14": 0.23, "d23": -0.05}, "refractive_indices_for_light_polarised": {"along b": 1.545, "at θ = 84° from z and φ = 0° from x": 1.555, "at θ = 6° from z and φ = 180° from x": 1.56}, "miller_ratio_pm_per_V": 0.145}, "structure": {"cell": {"a": 8.539, "b": 4.942, "c": 10.993, "beta": 90.58}, "sites": [["Ga", "2a", 0, 0.0021, 0], ["Al", "4c", 0.2304, 0.6976, 0.3329], ["P", "2b", 0, 0.0005, 0.5], ["P", "4c", 0.2292, 0.6994, 0.8322], ["O", "4c", 0.06, 0.8204, 0.3974], ["O", "4c", 0.0674, 0.7994, 0.8721], ["O", "4c", 0.1304, 0.1819, 0.55], ["O", "4c", 0.1589, 0.212, 0.0578], ["O", "4c", 0.2068, 0.3771, 0.2699], ["O", "4c", 0.2108, 0.4106, 0.7849]], "relaxed_in": "r²SCAN", "starting_structure": "a calculated one from the Materials Project"}, "ground_state": {"method": "r²SCAN", "program": "dft", "energy_above_hull_meV_per_atom": 0, "magnetic_order": "none"}, "run_times": {"this_property": ["r²SCAN DFPT Raman tensors and χ⁽²⁾ with their ground state (18 atoms, 32 k-points, further k-points of its own for the field's response): 44 s on 16 vCPUs (Intel Xeon)."]}}